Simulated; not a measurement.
{"formula": "Pd15Ga4Bi", "space_group": "P4/mmm", "property": "relaxed structure and formation energy", "method": {"name": "r²SCAN", "program": "our DFT code", "known_error": "On alloys and other crystals with few anions or none in our tests, it missed measured formation enthalpies by 0.05 eV per atom and volumes by 1.5% on average. Its competing phases and elements may have used any of our builds. Put on one zero, their energies agreed within 0.13 meV per atom in nine of ten, but about one magnetic run in fifty ended in another state."}, "notes": ["A learned potential took the relaxation's first steps, and DFT finished it. No distortion of lower symmetry was looked for, except any that an order of spins or orbitals brings, so the crystal may be unstable against one.", "The values with spin–orbit coupling rest on a further run, with no atom moved. All the others leave it out. In our tests on six compounds, our DFT code and VASP differed by 0.01 eV per atom on average in the coupling's effect on the formation energy.", "The hull is built from a list of measured and predicted phases of these elements, in the same method. Most of those were relaxed by a learned potential and then loosely by DFT, which in a few left the potential's cell as it was.", "In our tests the cohesive energies of 22 transition metals missed by 0.4 eV per atom on average, and a compound carries its elements' errors in proportion.", "Without spin–orbit coupling, which lowers free atoms of Tl, Pb, Bi and Po, the cohesive energy is too high.", "The states at the Fermi level are averaged over about 0.1 eV.", "A label such as Pd1 counts that element's sites, in the structure's order.", "The formation energy is relative to fcc Pd (ferromagnetic in r²SCAN, unlike the real metal; the moments lower that metal by about 10 meV per Pd atom), α-Ga and rhombohedral Bi.", "Our list of phases has no other structure of this formula, so none was compared."], "structure": {"cell": {"a": 3.955, "c": 19.39}, "sites": [["Pd", "1a", 0, 0, 0], ["Pd", "2e", 0, 0.5, 0.5], ["Pd", "2g", 0, 0, 0.2073], ["Pd", "2g", 0, 0, 0.4028], ["Pd", "4i", 0, 0.5, 0.1103], ["Pd", "4i", 0, 0.5, 0.3055], ["Ga", "2h", 0.5, 0.5, 0.21], ["Ga", "2h", 0.5, 0.5, 0.4028], ["Bi", "1c", 0.5, 0.5, 0]], "relaxed_in": "r²SCAN", "before_relaxation": {"source": "a calculated one from the Alexandria database", "space_group": "P4/mmm", "cell": {"a": 3.981, "c": 19.699}, "sites": [["Pd", "1a", 0, 0, 0], ["Pd", "2e", 0, 0.5, 0.5], ["Pd", "2g", 0, 0, 0.2065], ["Pd", "2g", 0, 0, 0.4026], ["Pd", "4i", 0, 0.5, 0.1095], ["Pd", "4i", 0, 0.5, 0.3051], ["Ga", "2h", 0.5, 0.5, 0.2103], ["Ga", "2h", 0.5, 0.5, 0.4029], ["Bi", "1c", 0.5, 0.5, 0]]}}, "values": {"formation_energy_eV_per_atom": -0.409, "energy_above_hull_meV_per_atom": 48, "cohesive_energy_eV_per_atom": 4.17, "band_gap_eV": 0.0, "states_at_fermi_level_per_eV_per_atom": 0.66, "unenhanced_sommerfeld_coefficient_mJ_per_K2_per_mol_of_atoms": 1.56, "density_g_per_cm3": 11.41, "volume_Å3_per_atom": 15.16, "magnetic_order": "none", "formation_energy_with_spin_orbit_eV_per_atom": -0.397, "band_gap_with_spin_orbit_eV": 0.0, "states_at_fermi_level_with_spin_orbit_per_eV_per_atom": 0.64, "dimensions_of_bonding": 3, "is_polar": false, "nearest_neighbours_Å": {"Pd–Ga": 2.71, "Pd–Pd": 2.73, "Pd–Bi": 2.8}, "neighbours": {"Pd1": "4 Bi at 2.80 Å and 8 Pd at 2.91 Å [cuboctahedron]", "Pd2 and Pd6": "4 Ga at 2.71 to 2.73 Å and 8 Pd at 2.73 to 2.80 Å [cuboctahedron]", "Pd3 and Pd4": "8 Pd at 2.73 to 2.75 Å and 4 Ga at 2.80 Å [cuboctahedron]", "Pd5": "8 Pd (2 at 2.73, 4 at 2.80 and 2 at 2.91 Å), 2 Ga at 2.77 Å and 2 Bi at 2.91 Å [cuboctahedron]", "Ga1 and Ga2": "12 Pd at 2.71 to 2.80 Å [cuboctahedron]", "Bi": "12 Pd (4 at 2.80 and 8 at 2.91 Å) [cuboctahedron]"}, "shortest_distances_of_other_pairs_Å": {"Ga–Ga": 3.74, "Bi–Bi": 3.95}, "lowest_mixture_of_other_formulas": [{"formula": "Pd13Ga5", "space_group": "C2/m", "share_of_atoms": 0.72, "formation_energy_eV_per_atom": -0.558, "structure_is_from": "the Materials Project"}, {"formula": "Pd5Bi", "space_group": "C2/m", "share_of_atoms": 0.24, "formation_energy_eV_per_atom": -0.195, "structure_is_from": "Alexandria"}, {"formula": "Pd3Bi", "space_group": "Pmma", "share_of_atoms": 0.04, "formation_energy_eV_per_atom": -0.239, "structure_is_from": "the Materials Project"}], "energy_above_that_mixture_meV_per_atom": 48}, "notes_on_the_results": {"notes": ["No lower state came from starting with parallel or opposed spins."]}, "run_times": {"relaxation_and_ground_state": ["The learned potential PET-MAD, first guess at the structure, which DFT may not use (20 atoms): 11 s on 4 vCPUs (AMD EPYC).", "Our DFT code, r²SCAN single point, 11 runs (20 atoms): from 25 s (100 k-points, light settings) to 54 s (100 k-points, spin-polarised, light settings) on 4 vCPUs (Intel Xeon), summing to 8.6 min.", "Our DFT code, r²SCAN single point, 3 runs (20 atoms): from 28 s (100 k-points, spin-polarised, light settings) to 42 s (864 k-points) on 16 vCPUs (Intel Xeon), summing to 1.8 min.", "Our DFT code, r²SCAN relaxation (20 atoms, 128 k-points, 4 steps): 17 s on 16 vCPUs (Intel Xeon).", "Our DFT code, r²SCAN single point with band energies (20 atoms, 144 k-points, bands at 96 k-points): 30 s on 16 vCPUs (Intel Xeon).", "Our DFT code, r²SCAN single point with density of states (20 atoms, 98 k-points, 784-point k-mesh for the density of states): 21 s on 16 vCPUs (Intel Xeon).", "Our DFT code, r²SCAN+SOC single point with density of states (20 atoms, 98 k-points, 784-point k-mesh for the density of states): 2.2 min on 16 vCPUs (Intel Xeon).", "Together these used 2.0 vCPU-hours."]}}